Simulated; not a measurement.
{"material": "amorphous Hf₀.₈Nb₀.₂O₂.₁ on GaN", "family": "amorphous insulators on GaN and silicon carbide", "design": {"channel": "GaN", "host": "Hf", "guest": "Nb", "share": 0.2, "nitrogen": 0}, "what": "one cell of amorphous Hf₀.₈Nb₀.₂O₂.₁", "formula": "Hf24Nb6O63", "method": "Quenched from the melt with the learned potential PET-MAD, which also gave the vibrations, and relaxed with its cell in r²SCAN (our DFT code). The gap with vibrations is from one snapshot, so its difference from the gap at rest is noisy. A gap is at Γ. It passes over one filled level for every 20 anions, and up to as many empty ones that are spread over fewer than ten atoms. The optical permittivity is from r²SCAN in VASP.", "check_against_measurements": {"summary": "Barriers for holes were compared with 18 photoemission values from three groups, mostly of simple oxides on GaN. A change of insulator within one group's values was 0.63 eV off, against 1.03 eV for predicting no change, but among the metal oxides alone it was hardly better than predicting no change. Barriers for electrons failed the same check (1.6 eV off, no better than no change), and oxynitrides, the interface's own dipole and the other properties are unchecked.", "properties": {"barrier for holes": {"bar": "missed, with an error in a change of 0.63 eV, where 0.5 was allowed and predicting no change gives 1.03", "least_change_taken_as_resolved": "0.65 eV"}}, "failed": {"barrier for electrons": "an error in a change of 1.63 eV, against a bar of 0.50 and 1.60 for predicting no change"}}, "known_limit": "Against 12 measured cases on GaN and SiC, ten of this method's conduction edges were within about 0.8 eV, as often high as low. MgO's was about 3 eV too low, and that of an oxide of Al and Ti 1.5 eV too high. So a change in the barrier for electrons between insulators was no better than predicting none.", "caveats": ["By our own rule, a cell is partly crystallised if its cations' strongest Bragg peak is over half a perfect crystal's. Glassy ones have 0.15 to 0.4 of it, and some lie between.", "The hybrid's gaps of these glasses can miss those of real films by about 2 eV either way. Silica's is 9.9 eV against a measured 8.9 (Afanas'ev and Stesmans, 2000), and MgO's barriers on GaN are 2.3 eV for holes and 0.1 for electrons, against a measured 1.2 and 2.8 (Supardan and colleagues, 2019)."], "quench_ps": 14.4, "partly_crystallised": false, "density_g_cm3": 7.647, "optical_permittivity_zz": 4.131, "gap_ev": {"r2scan": 4.202, "hse06": 5.297, "dielectric_dependent_pbe0": 5.996, "dielectric_dependent_pbe0_with_vibrations": 5.52}, "cations": {"Hf": {"anions_around": 6.5, "median_bond_angstrom": 2.116}, "Nb": {"anions_around": 5.333, "median_bond_angstrom": 1.941}}, "largest_force_left_ev_angstrom": 0.049, "structure_from_learned_potential": {"lattice_angstrom": [[10.87, 0.0, 0.0], [0.0, 10.87, 0.0], [0.0, 0.0, 10.87]], "sites_fractional": [["Nb", 0.9628, 0.1008, 0.8589], ["Hf", 0.7812, 0.5155, 0.1725], ["O", 0.3576, 0.5313, 0.386], ["Hf", 0.6541, 0.0664, 0.2484], ["O", 0.1627, 0.0518, 0.5008], ["O", 0.6033, 0.418, 0.5762], ["O", 0.5214, 0.1148, 0.3591], ["Hf", 0.9932, 0.4221, 0.95], ["O", 0.7751, 0.1876, 0.3195], ["O", 0.0197, 0.5311, 0.8023], ["O", 0.4977, 0.8175, 0.3166], ["O", 0.6508, 0.1465, 0.0797], ["Hf", 0.47, 0.8191, 0.4941], ["O", 0.8344, 0.3806, 0.8571], ["O", 0.2856, 0.264, 0.3957], ["O", 0.3986, 0.5132, 0.9407], ["O", 0.0196, 0.8483, 0.1452], ["O", 0.9716, 0.0933, 0.6883], ["O", 0.5694, 0.6716, 0.5497], ["O", 0.007, 0.2514, 0.3979], ["Hf", 0.6477, 0.257, 0.4712], ["O", 0.0319, 0.2412, 0.9097], ["Hf", 0.483, 0.3302, 0.7318], ["O", 0.8541, 0.3373, 0.0904], ["Hf", 0.6546, 0.771, 0.1933], ["O", 0.0902, 0.3498, 0.1777], ["Nb", 0.2068, 0.9267, 0.6074], ["O", 0.7849, 0.8785, 0.0554], ["O", 0.2566, 0.7289, 0.2562], ["O", 0.0615, 0.9902, 0.9395], ["Hf", 0.929, 0.8465, 0.3147], ["Nb", 0.1704, 0.4605, 0.708], ["Nb", 0.9078, 0.7486, 0.0385], ["Hf", 0.968, 0.4273, 0.4737], ["O", 0.1138, 0.5001, 0.377], ["O", 0.0394, 0.7485, 0.4148], ["Hf", 0.6248, 0.0663, 0.6899], ["O", 0.9425, 0.9941, 0.4116], ["O", 0.5103, 0.1963, 0.5972], ["Hf", 0.3758, 0.8279, 0.1639], ["Hf", 0.5674, 0.5992, 0.9489], ["Hf", 0.3313, 0.0921, 0.3961], ["O", 0.1833, 0.4161, 0.8991], ["O", 0.5815, 0.9051, 0.6071], ["O", 0.2959, 0.9189, 0.0199], ["Hf", 0.6805, 0.7701, 0.6985], ["O", 0.3404, 0.4458, 0.6784], ["O", 0.6398, 0.6003, 0.2842], ["O", 0.3785, 0.9791, 0.5294], ["O", 0.7255, 0.939, 0.7921], ["O", 0.5597, 0.9331, 0.1215], ["Nb", 0.338, 0.3607, 0.9768], ["Hf", 0.6652, 0.988, 0.966], ["O", 0.4962, 0.2891, 0.9394], ["O", 0.7375, 0.9079, 0.2992], ["O", 0.0849, 0.3504, 0.6157], ["O", 0.0801, 0.8329, 0.6634], ["O", 0.9505, 0.7581, 0.8798], ["O", 0.7764, 0.6211, 0.7656], ["Hf", 0.1515, 0.0188, 0.1027], ["O", 0.2591, 0.9896, 0.7554], ["Hf", 0.9183, 0.1308, 0.5169], ["Hf", 0.5397, 0.5245, 0.4203], ["O", 0.1302, 0.5964, 0.6077], ["O", 0.9423, 0.5676, 0.0614], ["O", 0.8713, 0.4315, 0.313], ["O", 0.2522, 0.1594, 0.0328], ["O", 0.8395, 0.7016, 0.2313], ["O", 0.5814, 0.367, 0.3451], ["O", 0.8226, 0.3147, 0.5505], ["O", 0.8046, 0.1193, 0.9261], ["O", 0.6479, 0.4467, 0.0597], ["Hf", 0.1961, 0.6633, 0.4161], ["Hf", 0.6897, 0.2948, 0.9598], ["Hf", 0.2465, 0.399, 0.2938], ["O", 0.5167, 0.0383, 0.8576], ["O", 0.2755, 0.9936, 0.2513], ["O", 0.4915, 0.7022, 0.0958], ["O", 0.5989, 0.4644, 0.8108], ["O", 0.3465, 0.3808, 0.145], ["O", 0.7367, 0.0961, 0.5488], ["O", 0.6593, 0.2405, 0.771], ["Hf", 0.7575, 0.4483, 0.7005], ["Hf", 0.3403, 0.0718, 0.8917], ["O", 0.3301, 0.2381, 0.8065], ["Hf", 0.9586, 0.6877, 0.6909], ["O", 0.2941, 0.7701, 0.5369], ["Nb", 0.9492, 0.2631, 0.2269], ["O", 0.8376, 0.7934, 0.61], ["O", 0.5678, 0.7446, 0.845], ["O", 0.0003, 0.1097, 0.1721], ["O", 0.8811, 0.5425, 0.5819], ["O", 0.727, 0.6624, 0.0437]]}, "structure_after_r2scan": {"lattice_angstrom": [[10.695, -0.143, 0.105], [-0.143, 11.068, 0.006], [0.105, 0.006, 10.733]], "sites_fractional": [["Nb", 0.9657, 0.1017, 0.8579], ["Hf", 0.7729, 0.5156, 0.1782], ["O", 0.3542, 0.5266, 0.3831], ["Hf", 0.6584, 0.0633, 0.2498], ["O", 0.1595, 0.0586, 0.5079], ["O", 0.6032, 0.4144, 0.5765], ["O", 0.5265, 0.1209, 0.3586], ["Hf", 0.9965, 0.4244, 0.9593], ["O", 0.7817, 0.1909, 0.3145], ["O", 0.0256, 0.5336, 0.8069], ["O", 0.492, 0.8174, 0.3169], ["O", 0.658, 0.1437, 0.0808], ["Hf", 0.47, 0.8207, 0.4964], ["O", 0.8347, 0.3876, 0.8624], ["O", 0.288, 0.2664, 0.4018], ["O", 0.3978, 0.5014, 0.9531], ["O", 0.014, 0.8553, 0.1583], ["O", 0.9811, 0.0902, 0.6867], ["O", 0.5655, 0.6732, 0.5481], ["O", 0.0222, 0.2641, 0.3875], ["Hf", 0.6562, 0.2589, 0.4681], ["O", 0.0245, 0.2452, 0.9074], ["Hf", 0.4815, 0.3235, 0.7291], ["O", 0.8477, 0.3393, 0.0902], ["Hf", 0.6509, 0.7706, 0.1954], ["O", 0.0856, 0.3622, 0.1573], ["Nb", 0.2048, 0.9265, 0.6069], ["O", 0.7816, 0.8743, 0.0567], ["O", 0.2517, 0.7304, 0.2486], ["O", 0.06, 0.9927, 0.9417], ["Hf", 0.9211, 0.8431, 0.3346], ["Nb", 0.1705, 0.4583, 0.7071], ["Nb", 0.9085, 0.7479, 0.0465], ["Hf", 0.9698, 0.433, 0.4739], ["O", 0.1096, 0.5072, 0.3648], ["O", 0.0461, 0.7544, 0.4229], ["Hf", 0.6404, 0.0669, 0.6896], ["O", 0.9504, 0.0054, 0.3971], ["O", 0.5182, 0.1885, 0.5975], ["Hf", 0.375, 0.8325, 0.1604], ["Hf", 0.5654, 0.596, 0.9483], ["Hf", 0.3326, 0.0973, 0.3976], ["O", 0.1844, 0.4119, 0.8965], ["O", 0.5851, 0.91, 0.6055], ["O", 0.2937, 0.9242, 0.0201], ["Hf", 0.6782, 0.7682, 0.6944], ["O", 0.3429, 0.4429, 0.6757], ["O", 0.6323, 0.603, 0.2876], ["O", 0.3762, 0.9773, 0.5225], ["O", 0.7269, 0.9293, 0.7914], ["O", 0.5584, 0.9363, 0.1256], ["Nb", 0.3321, 0.3489, 0.9819], ["Hf", 0.6671, 0.9854, 0.966], ["O", 0.4916, 0.2798, 0.9395], ["O", 0.7326, 0.9063, 0.3069], ["O", 0.0818, 0.3482, 0.615], ["O", 0.0779, 0.8314, 0.6688], ["O", 0.9512, 0.7548, 0.8847], ["O", 0.7723, 0.6224, 0.7673], ["Hf", 0.1453, 0.0175, 0.1095], ["O", 0.2644, 0.9829, 0.755], ["Hf", 0.9426, 0.1366, 0.5123], ["Hf", 0.5359, 0.5206, 0.426], ["O", 0.1271, 0.5892, 0.6014], ["O", 0.9392, 0.5705, 0.067], ["O", 0.8692, 0.4327, 0.314], ["O", 0.2497, 0.1586, 0.0331], ["O", 0.8356, 0.7032, 0.2377], ["O", 0.5943, 0.373, 0.3438], ["O", 0.8294, 0.3146, 0.5484], ["O", 0.7967, 0.1185, 0.9071], ["O", 0.6439, 0.4454, 0.0603], ["Hf", 0.1981, 0.6633, 0.4121], ["Hf", 0.6869, 0.295, 0.9613], ["Hf", 0.2398, 0.3938, 0.2958], ["O", 0.5222, 0.0401, 0.8581], ["O", 0.2747, 0.9993, 0.254], ["O", 0.4894, 0.7076, 0.0924], ["O", 0.5939, 0.4611, 0.8121], ["O", 0.348, 0.3633, 0.1526], ["O", 0.7541, 0.0996, 0.5474], ["O", 0.6635, 0.2498, 0.7661], ["Hf", 0.756, 0.4462, 0.7049], ["Hf", 0.342, 0.0707, 0.892], ["O", 0.3259, 0.2317, 0.8028], ["Hf", 0.9583, 0.6838, 0.6919], ["O", 0.2916, 0.7701, 0.5393], ["Nb", 0.9443, 0.2682, 0.2222], ["O", 0.8399, 0.7831, 0.5964], ["O", 0.5553, 0.7329, 0.8356], ["O", 0.9981, 0.1215, 0.1621], ["O", 0.8784, 0.5416, 0.5831], ["O", 0.7249, 0.6607, 0.0468]]}, "run_times": ["r²SCAN and HSE06 on the channel's crystal in our DFT code (4 atoms): 11 s on 16 vCPUs (Intel Xeon).", "melt, quench and vibrations of the glass with PET-MAD, 6 runs (93 atoms): 2,270 to 2,633 s each on 4 vCPUs (AMD EPYC).", "r²SCAN relaxation of the glass in our DFT code, 6 runs (93 atoms): 191 to 855 s each on 16 vCPUs (AMD EPYC, Intel Xeon).", "levels of the glass in our DFT code, once with HSE06 and twice with dielectric-dependent PBE0, 6 runs (93 atoms): 351 to 581 s each on 16 vCPUs (AMD EPYC).", "melt and quench of the insulator on the channel with PET-MAD, 10 runs (270 atoms): 647 to 4,005 s each on 16 vCPUs (AMD EPYC, Intel Xeon).", "r²SCAN relaxation of the stack in our DFT code, 10 runs (360 atoms): 388 to 1,574 s each on 16 vCPUs (AMD EPYC, Intel Xeon)."]}